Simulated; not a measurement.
{"formula": "VMoMnFeAl", "space_group": "R3m", "property": "magnetic ordering temperature, exchange couplings and magnons", "method": {"name": "r²SCAN linear response, with a classical Monte Carlo", "program": "The DFT code and UppASD 6.0.2"}, "notes": ["The spins are turned slightly, with all the electrons free to relax, and the energy is mapped on E = −Σ J e·e over pairs of unit vectors, so a positive J favours parallel spins.", "The model leaves out anisotropy, which can hold a collinear order against a small gain.", "The Curie–Weiss temperature is much rougher than an ordering temperature, and can have the wrong sign where couplings compete.", "A coupling's neighbours are the number of such pairs that an atom of its first site has, on average.", "The remaining notes are on the crystal's structure and ground state.", "r²SCAN puts the magnetic metals Cr, Fe and Co too low in energy beside many of their compounds, so one that has been made can seem unstable, most of all where that element is among its competing phases.", "r²SCAN can give a metal moments that are too large, or that the real one lacks, and can choose the wrong order."], "caution": "Some of these results are doubtful; see the notes after them.", "structure": {"cell": {"a": 4.234, "c": 13.249}, "sites": [["V", "3a", 0, 0, 0], ["Mo", "3a", 0, 0, 0.4079], ["Mn", "3a", 0, 0, 0.6098], ["Fe", "3a", 0, 0, 0.8047], ["Al", "3a", 0, 0, 0.2022]], "relaxed_in": "r²SCAN", "starting_structure": "a calculated one from the Alexandria database"}, "values": {"neel_temperature_K": null, "mean_field_temperature_K": null, "curie_weiss_temperature_K": -35, "model_keeps_the_order": false, "magnon_bandwidth_meV": null, "mean_spins_with_what_they_induce_μB": {"V": 1.0, "Mn": 2.87, "Fe": 2.49}, "chief_couplings": [{"pair": "V–Mn", "distance_Å": 2.56, "neighbours": 3, "spins": "opposed", "J_meV": -91.3}, {"pair": "V–Mn", "distance_Å": 5.17, "neighbours": 1, "spins": "parallel", "J_meV": 12.9}, {"pair": "Mn–Fe", "distance_Å": 2.58, "neighbours": 1, "spins": "opposed", "J_meV": 116.5}, {"pair": "Mn–Fe", "distance_Å": 3.06, "neighbours": 3, "spins": "parallel", "J_meV": 39.9}, {"pair": "Mn–Fe", "distance_Å": 4.96, "neighbours": 6, "spins": "opposed", "J_meV": -9.7}, {"pair": "V–Fe", "distance_Å": 2.59, "neighbours": 1, "spins": "opposed", "J_meV": -38.9}, {"pair": "V–Fe", "distance_Å": 3.05, "neighbours": 3, "spins": "parallel", "J_meV": 8.2}]}, "ground_state": {"method": "r²SCAN", "program": "dft", "energy_above_hull_meV_per_atom": 110, "magnetic_order": "antiferromagnetic"}, "notes_on_the_results": {"notes": ["In this calculation it is a metal. The moment on Mo (0.35 μB) counts as induced, and not as a spin. Induced moments are by Hirshfeld's partitioning.", "All of one atom's couplings add up to: V +498, Mn +434, Fe +24.3 meV. In such a sum each counts as positive where it favours this order. The model fades them out between 12 and 24 Å, and each sum is of the faded ones, though the chief couplings are given whole. Couplings that aren't listed change these sums markedly. In the model, parallel spins lie 218 meV per spin above this order, with the structure held.", "Cooled in UppASD, the model ends in a spiral or canted state, 9.4 meV per spin below this order. That gain is 5.6% of the cooled state's energy. In that state the Mn–Fe pairs at 2.58 Å that are opposed in this order have a mean cosine of +0.05, and the Mn–Fe pairs at 4.96 Å that are opposed in this order have a mean cosine of −0.18.", "In a classical Monte Carlo (UppASD) the cooled state orders at 1150 K, against 1660 K in mean field. Since that state isn't the collinear order that was calculated, neither of its temperatures is given as a value. Couplings from small turns may not hold so far from the calculated order, so they suggest only that turning some spins would lower it. Pairs with the small moments of V carry 48% of the couplings. Such moments change their size as they turn, which the model leaves out, so the temperatures are rough.", "The response is on a k-mesh of 784 points, with a smearing of 0.1 eV.", "A metal's distant couplings converge slowly. In our test on 142 metals of up to 16 atoms, by the force theorem, a k-mesh 1.5 times as fine, with the couplings faded out by 36 Å, changed the mean-field temperature by a median 1%. It changed those stiffnesses and magnon speeds that we would give as values by a median 3%, and one in ten by over 14%, and it reversed the order's stability against small turns in 9 of the metals."]}, "run_times": {"this_property": ["r²SCAN single point (10 atoms, 121 k-points, spin-polarised, light settings): 15 s on 4 vCPUs (Intel Xeon).", "r²SCAN single point with exchange couplings (10 atoms, 784 k-points, spin-polarised): 34 min on 8 vCPUs (Intel Xeon).", "UppASD, classical Heisenberg Monte Carlo temperature scan with the model's ground state (6 spins and 7,584 couplings per cell, supercells of some thousands of spins): 13 min on 4 vCPUs (AMD EPYC).", "Together these used 5.4 vCPU-hours."]}}